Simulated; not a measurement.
{"formula": "Y3Rh2Ge3", "space_group": "Cmcm", "property": "orbital make-up of the electronic states", "method": {"name": "r²SCAN, with Löwdin's projections of the states", "program": "our DFT code", "known_error": "In our tests on 61 crystals, our DFT code and VASP agreed within 0.05 eV on a centre and 1 point on a share nine times in ten, but another choice of orbitals often changes a share by 10 to 60% of itself, and typically moves a centre by 0.1 eV, or by 0.3 for an early metal's d and 0.7 for a metal's p."}, "notes": ["Our DFT code projects the states on free atoms' orbitals, made orthogonal by Löwdin's method, and our own script averages over energy, so counts and shares are approximate.", "A shell's centre is the mean energy of the middle 80% of its filled states, over all its element's atoms, and its marks are the means around their 10% and 90% points. Its count includes its share of the bonds, so a formally empty shell has one too.", "Energies are from the Fermi level, and states are counted down to −12 eV, or −17 for Y 4d, Ge 4s and Ge 4p. A shell may have gaps between its marks, so its centre is a mean and needn't be a level. Weight in a distant band can pull a mark far out, and the centre too.", "Densities of states are of both spins, and are converged to about 5%, except beside narrow peaks and in dips. Those at the Fermi level are averaged over about 0.1 eV, so beside a steep edge they take in its tail.", "The rest of the states lies in shells that aren't named, such as most elements' outer s, or in no orbital, as between the atoms. Most metals' empty p shells aren't projected on, so their neighbours' counts and shares take in part of that weight.", "The d shell of Y is wide enough to take in part of the neighbours' states, so its weight in the filled states and at the Fermi level can be too high."], "structure": {"cell": {"a": 4.277, "b": 10.525, "c": 14.235}, "sites": [["Y", "4c", 0, 0.142, 0.25], ["Y", "8f", 0, 0.4155, 0.1099], ["Rh", "8f", 0, 0.2963, 0.5979], ["Ge", "4c", 0, 0.8419, 0.25], ["Ge", "8f", 0, 0.1198, 0.0373]], "relaxed_in": "r²SCAN", "starting_structure": "a calculated one from the Alexandria database"}, "values": {"filled_shells": {"Y 4d": {"electrons_per_atom": 2.0, "centre_eV": -2.38, "lower_mark_eV": -7.1, "upper_mark_eV": -0.4}, "Rh 4d": {"electrons_per_atom": 8.4, "centre_eV": -2.57, "lower_mark_eV": -4.1, "upper_mark_eV": -1.0}, "Ge 4s": {"electrons_per_atom": 1.3, "centre_eV": -8.88, "lower_mark_eV": -10.2, "upper_mark_eV": -5.3}, "Ge 4p": {"electrons_per_atom": 3.0, "centre_eV": -2.84, "lower_mark_eV": -4.8, "upper_mark_eV": -0.6}}, "states_at_the_fermi_level_per_eV_per_atom": 0.41, "mean_states_per_eV_per_atom_in_ranges_from_the_fermi_level": {"−1.5 to 0 eV": 0.7, "−0.3 to 0 eV": 0.48, "0 to 0.3 eV": 0.47, "0 to 1.5 eV": 0.52}, "shares_at_the_fermi_level_percent": {"Y 4d": 37, "Rh 4d": 29, "Ge 4p": 27, "Ge 4s": 1, "the rest": 5}, "states_at_the_fermi_level_per_eV_per_atom_of_its_element": {"Y 4d": 0.41, "Rh 4d": 0.48, "Ge 4s": 0.015, "Ge 4p": 0.3}}, "ground_state": {"method": "r²SCAN", "program": "our DFT code", "energy_above_hull_meV_per_atom": 4, "magnetic_order": "none"}, "notes_on_the_results": {"notes": ["Within 1.5 eV of the Fermi level the density of states, per eV and atom and averaged over about 0.1 eV, is highest (0.96) at −1.25 eV. Within 1.5 eV of the Fermi level it is lowest (0.32) at +0.60 eV."]}, "run_times": {"this_property": ["Our DFT code, r²SCAN single point with density of states (16 atoms, 243 k-points, 1,445-point k-mesh for the density of states): 76 s on 16 vCPUs (AMD EPYC)."]}}